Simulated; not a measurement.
{"formula": "HgIn4P4S", "space_group": "R3m", "property": "point defect", "of": {"defect": "S vacancy"}, "method": {"name": "DD-RSH-CAM supercell at one k-point, with the atoms held where r²SCAN+rVV10 left them after a search in PBEsol, and corrected for its size", "program": "VASP 6.6.1, with our DFT code for the band gap and the permittivities, and pydefect 0.10.1 for the correction", "known_error": "Seven anion vacancies' levels were 0.2 eV from measured ones on average."}, "notes": ["Charges from +2 to −4 were calculated, in a supercell of 70 atoms whose images lie 11.0 Å apart. There, at one mean-value k-point, away from Γ, VASP relaxed 20 defect structures with PBEsol, and then, with r²SCAN+rVV10, the best at each charge that the defect held. A relaxation stops, often at its first step in the second functional, once it is predicted to gain under 4 meV more in the first or 8 meV in the second, and that gain is counted. One that runs out of steps may have up to 50 meV left. The size correction (after Kumagai and Oba) uses a static permittivity of 13.1 to 15.1 by axis.", "VASP then ran DD-RSH-CAM on six of the defect's structures and on the perfect cell, with the atoms held. Those are the states that were stable in r²SCAN or might become so, and the hybrid hasn't tested any other charge. The valence-band top is the perfect cell's highest level, moved by r²SCAN's step from its k-point to the true top, and the gap of 1.2 eV is DD-RSH-CAM's by our DFT code. These values leave out spin–orbit coupling, which narrows the ground state's gap by 0.04 eV. DD-RSH-CAM's share of exact exchange falls from 100% at short range to 11% at long range, which is the inverse of the crystal's electronic permittivity, and is half way between at 0.4 Å.", "Only the nearest neighbours are listed, so longer bonds may be left out.", "The remaining notes are on the crystal's structure and ground state.", "Without spin–orbit coupling, a narrow gap in r²SCAN+rVV10 of a compound of Sb, Te, Hg or Tl can be too wide as well as too narrow."], "caution": "Some of these results are doubtful; see the notes after them.", "values": {"host_band_gap_eV": 1.24, "stable_charges": [2, 0], "transition_levels": [{"charges": "+2/0", "above_valence_band_eV": 0.62, "below_conduction_band_eV": 0.61}]}, "structure": {"cell": {"a": 4.158, "c": 51.099}, "sites": [["Hg", "3a", 0, 0, 0], ["In", "3a", 0, 0, 0.1974], ["In", "3a", 0, 0, 0.3976], ["In", "3a", 0, 0, 0.5969], ["In", "3a", 0, 0, 0.7975], ["P", "3a", 0, 0, 0.0481], ["P", "3a", 0, 0, 0.2474], ["P", "3a", 0, 0, 0.4477], ["P", "3a", 0, 0, 0.8475], ["S", "3a", 0, 0, 0.6455]], "relaxed_in": "r²SCAN+rVV10", "starting_structure": "a calculated one, made by putting other elements into a structure from the Materials Project or the Crystallography Open Database and relaxing it with the learned potential PET-OMat"}, "ground_state": {"method": "r²SCAN+rVV10", "program": "our DFT code", "energy_above_hull_meV_per_atom": 26, "magnetic_order": "none"}, "notes_on_the_results": {"notes": ["As the Fermi level rises through the gap, the defect's charge goes from +2 to 0. (+2/0) lies 0.62 eV above the valence-band top and 0.61 eV below the conduction-band bottom. It takes more than one electron at once (negative U), and there the charge +1 lies 0.38 eV higher. No negative state was found to be stable in the gap.", "Counting from the valence-band top, the study from r²SCAN+rVV10's energies, in HSE06's gap of 1.2 eV, has (+2/0) at 0.37 eV. That puts (+2/0) 0.80 eV below HSE06's conduction-band bottom.", "At a charge of +2, its nearest In (at first 2.48 Å away) moves about 0.45 Å outwards, and its 3 nearest Hg (at first 2.63 Å away) move about 0.5 Å outwards. At a charge of 0, one Hg atom nearby moves 1.1 Å towards the site, and then has 1 P at 2.68 Å, 1 In at 2.87 Å and 2 S at 2.95 Å.", "Not every starting structure settled in the search for a distortion that traps an electron at a charge of +2, so a lower state at a charge of +1 may have been missed."]}, "run_times": {"this_property": ["Our DFT code, r²SCAN DFPT permittivity and Born charges with their ground state (10 atoms, 196 k-points, further k-points of its own for the field's response): 1.8 min on 16 vCPUs (AMD EPYC).", "Our DFT code, RPA@r²SCAN dielectric matrix at one q-point with its ground state (10 atoms, 4 k-points, 1,064 empty bands, 150 eV screening cutoff): 19 s on 16 vCPUs (AMD EPYC).", "Our DFT code, DD-RSH-CAM single point (10 atoms, 100 k-points): 35 min on 16 vCPUs (AMD EPYC).", "Our DFT code, DD-RSH-CAM's screened stand-in single point with band energies (10 atoms, 100 k-points, bands at 1 k-point): 37 min on 16 vCPUs (AMD EPYC).", "Our DFT code, r²SCAN single point, 2 runs (10 atoms): 12 s (49 k-points) and 19 s (196 k-points) on 4 vCPUs (AMD EPYC).", "Our DFT code, r²SCAN single point with band energies, 2 runs (10 atoms, 121 k-points): 11 s (bands at 3 k-points) and 28 s (bands at 72 k-points) on 4 vCPUs (AMD EPYC).", "Our DFT code, HSE06 single point with band energies (10 atoms, 100 k-points, bands at 1 k-point): 29 min on 16 vCPUs (AMD EPYC).", "Our DFT code, r²SCAN single point with band energies (10 atoms, 100 k-points, bands at 4 k-points): 9 s on 4 vCPUs (AMD EPYC).", "Our DFT code, r²SCAN DFPT Γ-point phonons, permittivity and Born charges with their ground state (10 atoms, 121 k-points, 800-point k-mesh for the density and further k-points of its own for the field's response): 1.8 min on 16 vCPUs (AMD EPYC).", "pydefect, finite-size charge corrections, 31 runs: 2 to 7 s each on 4 vCPUs (Intel Xeon), summing to 1.9 min.", "Its runs, timed or not, include those on the perfect crystal, and the semilocal search for the defect's structures."]}}